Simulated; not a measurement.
{"formula": "CsInGa2Cl8", "space_group": "P-3", "property": "Bader charges", "method": {"name": "r²SCAN+rVV10, with Bader's analysis of the density", "program": "our DFT code", "known_error": "In our tests on over 100 crystals, our DFT code's and VASP's mean charges of an element differed by 0.01 e in the median, and by about 0.3 e at most, in perchlorates, where our DFT code's match a calculation with all the electrons."}, "notes": ["A Bader charge is not an oxidation state: in a salt it's usually smaller, and in an alloy it also counts how the atoms share the space.", "Our own script averages the atoms' charges, and gives any maximum of the density on a bond between two like atoms of a non-metal or metalloid to those atoms.", "The remaining notes are on the crystal's structure and ground state.", "The gap of a halide in r²SCAN+rVV10 is typically 25 to 35% too narrow, by our tests."], "structure": {"cell": {"a": 6.454, "c": 10.32}, "sites": [["Cs", "1a", 0, 0, 0], ["In", "1b", 0, 0, 0.5], ["Ga", "2d", "1/3", "2/3", 0.2213], ["Cl", "2d", "1/3", "2/3", 0.0099], ["Cl", "6g", 0.0042, 0.3546, 0.2886]], "relaxed_in": "r²SCAN+rVV10", "starting_structure": "a calculated one from the Alexandria database"}, "values": {"mean_charges_e": {"Cs": 0.89, "In": 0.84, "Ga": 1.64, "Cl": -0.63}, "mean_basin_volumes_Å3": {"Cs": 38.2, "In": 32.6, "Ga": 10.9, "Cl": 33.1}}, "ground_state": {"method": "r²SCAN+rVV10", "program": "our DFT code", "energy_above_hull_meV_per_atom": 21, "magnetic_order": "none"}, "notes_on_the_results": {"notes": ["The basins leave out 4% of the cell, where the density is under 0.001 electrons per bohr³."]}, "run_times": {"this_property": ["Our DFT code, r²SCAN+rVV10 single point with Bader charges (12 atoms, 150 k-points): 16 s on 16 vCPUs (Intel Xeon)."]}}